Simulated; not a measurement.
{"formula": "PuGa2", "space_group": "P6/mmm", "property": "relaxed structure and formation energy", "method": {"name": "r²SCAN", "program": "dft", "known_error": "On compounds of Pa to Cm in our tests, with or without rVV10, it missed over 50 measured formation enthalpies by 0.07 to 0.08 eV per atom and 147 volumes by 2.2% on average."}, "notes": ["DFT took every step of the relaxation. No distortion of lower symmetry was looked for, except any that an order of spins or orbitals brings, so the crystal may be unstable against one.", "The values with spin–orbit coupling rest on a further run, with no atom moved and the spins started along c. All the others leave it out. With Pa to Cm we haven't tested the coupling's effect on the formation energy against measurement, and it can differ much between functionals and between programs.", "The hull is built from a list of measured and predicted phases of these elements, in the same method. Most of those were relaxed by a learned potential and then loosely by DFT, which in a few left the potential's cell as it was.", "In our tests the cohesive energies of Th to Cm missed by up to 1 eV per atom.", "The density takes Pu's mass number as 244.", "The states at the Fermi level are averaged over about 0.1 eV.", "A real form can lie above another if it is made at high pressure or temperature. DFT can also misrank two forms, as r²SCAN puts rutile above anatase, and hcp Co above bcc.", "A partly filled 5f shell has several states in r²SCAN, and a calculation can end in one that is up to 0.1 eV per atom above the lowest, with another gap and another ranking of the magnetic orders. In our tests, r²SCAN's volumes for metals with moments on plutonium ran from 6% too small to 10% too large.", "The moments on plutonium are the spins alone, without the orbital moment, which opposes the spin and is usually as large or larger. The real moments on plutonium, and their order, may be quite different, and in many such metals they vanish. With five 5f electrons plutonium's real moment is about 1 μB at most, and with six it is zero, so a larger spin here doesn't mean a larger real moment.", "Plutonium has no stable isotope, so this crystal is radioactive.", "DFT can miss strong correlation in the 5f bands of plutonium, so the real states at the Fermi level may be quite different.", "r²SCAN can give a metal moments that are too large, or that the real one lacks, and can choose the wrong order."], "caution": "Some of these results are doubtful; see the notes after them.", "structure": {"cell": {"a": 4.215, "c": 4.282}, "sites": [["Pu", "1a", 0, 0, 0], ["Ga", "2d", "1/3", "2/3", 0.5]], "relaxed_in": "r²SCAN", "before_relaxation": {"source": "a measured one from the Crystallography Open Database", "space_group": "P6/mmm", "cell": {"a": 4.248, "c": 4.12}, "sites": [["Pu", "1a", 0, 0, 0], ["Ga", "2d", "1/3", "2/3", 0.5]]}}, "values": {"formation_energy_eV_per_atom": -0.536, "energy_above_hull_meV_per_atom": 6, "cohesive_energy_eV_per_atom": 3.51, "band_gap_eV": 0.0, "states_at_fermi_level_per_eV_per_atom": 0.74, "unenhanced_sommerfeld_coefficient_mJ_per_K2_per_mol_of_atoms": 1.75, "density_g_per_cm3": 9.67, "volume_Å3_per_atom": 21.96, "magnetic_order": "ferromagnetic", "kind_of_order_is_decided_in_this_method": false, "net_moment_μB_per_formula_unit": 5.5, "formation_energy_with_spin_orbit_eV_per_atom": -0.518, "band_gap_with_spin_orbit_eV": 0.0, "states_at_fermi_level_with_spin_orbit_per_eV_per_atom": 0.79, "dimensions_of_bonding": 3, "is_polar": false, "nearest_neighbours_Å": {"Ga–Ga": 2.43, "Pu–Ga": 3.24}, "neighbours": {"Pu": "12 Ga at 3.24 Å", "Ga": "3 Ga at 2.43 Å and 6 Pu at 3.24 Å"}, "lowest_mixture_of_other_formulas": [{"formula": "PuGa3", "space_group": "P6_3/mmc", "share_of_atoms": 0.667, "formation_energy_eV_per_atom": -0.475, "structure_is_from": "the Materials Project"}, {"formula": "PuGa", "space_group": "I4/mmm", "share_of_atoms": 0.333, "formation_energy_eV_per_atom": -0.497, "structure_is_from": "the Materials Project"}], "energy_above_that_mixture_meV_per_atom": -54, "lower_form_from_a_second_start": {"space_group": "P6/mmm", "cell": {"a": 4.521, "c": 3.441}, "sites": [["Pu", "1a", 0, 0, 0], ["Ga", "2d", "1/3", "2/3", 0.5]]}}, "measured": ["The calculation began from the structure of COD 1523537 (Journal of Nuclear Materials 12, 226, 1964).", "Measured: density 9.77 g/cm³ (AlB2 type, X-ray).", "Measured: formation enthalpy -189.9 kJ/mol, or -0.6562 eV/atom (solution calorimetry).", "Measured: formation enthalpy -0.6562 eV/atom (solution calorimetry).", "Measured: formation enthalpy -189.9 kJ/mol (solution calorimetry)."], "notes_on_the_results": {"notes": ["Started from a learned potential's guess instead, DFT relaxes the crystal into another form, with space group P6/mmm and 20.30 Å³ per atom, which is 6 meV per atom lower. That form is ferromagnetic, with moments of up to 5.16 μB within atomic spheres.", "Neighbours in that form: Pu has 12 Ga at 3.13 Å and 2 Pu at 3.44 Å. Ga has 3 Ga at 2.61 Å and 6 Pu at 3.13 Å.", "The other values and the later notes are of the crystal, and not of that form.", "The formation energy is relative to distorted δ-Pu (not its usual form, antiferromagnetic in r²SCAN, unlike the real metal) and α-Ga.", "The crystal lies 6 meV per atom above another structure of this formula, one from the Materials Project in space group P6/mmm too, with much the same sites but 8% smaller in volume. That structure has a formation energy of −0.542 eV per atom and 20.3 Å³ per atom, and is listed with 3 atoms in its primitive cell. On its own mesh of k-points, that structure's gap is zero in r²SCAN.", "The magnetic order is undecided, since the states that were compared may fill their orbitals differently."]}, "run_times": {"relaxation_and_ground_state": ["The learned potential PET-OMat, first guess at the structure, which DFT may not use (3 atoms): 11 s on 4 vCPUs (AMD EPYC).", "r²SCAN single point, 16 runs (spin-polarised): from 7 s (3 atoms, 175 k-points) to 2.2 min (6 atoms, 500 k-points, light settings) on 4 vCPUs (AMD EPYC), summing to 8.2 min.", "r²SCAN single point, 11 runs (spin-polarised): from 22 s to 2.6 min (both of those: 6 atoms, 2,048 k-points) on 16 vCPUs, summing to 12 min.", "r²SCAN relaxation, 3 runs (3 atoms, spin-polarised): from 21 s (7×7×7 k-mesh, 4 steps) to 54 s (9×9×9 k-mesh, 5 steps) on 4 vCPUs (AMD EPYC), summing to 2.0 min.", "r²SCAN relaxation, 12 runs (spin-polarised): from 20 s (6 atoms, 405 k-points, 5 steps) to 2.8 min (6 atoms, 2,048 k-points, 3 steps) on 16 vCPUs (AMD EPYC), summing to 13 min.", "r²SCAN single point with band energies (3 atoms, 16×16×16 k-mesh, bands at 258 k-points, spin-polarised): 70 s on 4 vCPUs (AMD EPYC).", "r²SCAN single point with density of states (3 atoms, 14×14×14 k-mesh, spin-polarised): 44 s on 4 vCPUs (AMD EPYC).", "r²SCAN+SOC single point with density of states (3 atoms, 14×14×14 k-mesh): 67 s on 16 vCPUs (AMD EPYC).", "Together these used 7.7 vCPU-hours."]}}